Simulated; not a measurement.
{"formula": "Hf6FeCo", "space_group": "Amm2", "property": "magnetic moments under pressure", "method": {"name": "r²SCAN, from cells of slightly less and more volume with the shape and atoms relaxed, at 0 K", "program": "dft", "known_error": "In our tests of r²SCAN on three strongly magnetic metals, the net moment's fall with pressure was within 12% of the measured one in two of them, but three times too small in YFe₂, and in 29 crystals whose d ln m/d ln V was 1 or more, another meta-GGA found no magnetic order in half, and typically differed by a factor of two in the rest."}, "notes": ["The values leave out spin–orbit coupling.", "The remaining notes are on the crystal's structure and ground state.", "r²SCAN puts the magnetic metals Cr, Fe and Co too low in energy beside many of their compounds, so one that has been made can seem unstable, most of all where that element is among its competing phases.", "r²SCAN can give a metal moments that are too large, or that the real one lacks, and can choose the wrong order."], "caution": "The crystal's structure or ground state is in some doubt; see the notes after the results.", "values": {"log_moment_slope_with_log_volume": 2.48, "hydrostatic_bulk_modulus_GPa": 117}, "structure": {"cell": {"a": 8.729, "b": 3.243, "c": 10.874}, "sites": [["Hf", "2a", 0, 0, 0], ["Hf", "2b", 0.5, 0, 0.1391], ["Hf", "4c", 0.1917, 0, 0.7045], ["Hf", "4c", 0.3071, 0, 0.4311], ["Fe", "2a", 0, 0, 0.3079], ["Co", "2b", 0.5, 0, 0.8307]], "relaxed_in": "r²SCAN", "starting_structure": "a calculated one from the Open Quantum Materials Database"}, "ground_state": {"method": "r²SCAN", "program": "dft", "energy_above_hull_meV_per_atom": 65, "magnetic_order": "antiferromagnetic", "kind_of_order_is_decided_in_this_method": false}, "notes_on_the_results": {"notes": ["With 2% less and more volume (steps of 0.02 in ln V), and the shape and atoms relaxed, in the same magnetic order, the pressure changes by +2.41 and −2.25 GPa, which is a bulk modulus of 117 GPa. Each 1% of volume changes a by 0.26%, b by 0.38% and c by 0.36%.", "The integral of the spin density's size, which is 0.51 μB per atom, changes by −5.06% when squeezed and by +4.87% when stretched, so d ln m/d ln V is 2.48.", "The remaining notes are on the crystal's structure and ground state.", "The magnetic order is undecided, since the lowest states are too close to rank with confidence."]}, "run_times": {"this_property": ["r²SCAN relaxation in a fixed cell, 8 runs (16 atoms, 320 k-points, spin-polarised): from 2.5 min (2 steps) to 5.6 min (4 steps) on 16 vCPUs (Intel Xeon), summing to 27 min."]}}